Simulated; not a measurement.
{"material": "ZrGe on GaSb(110)", "family": "metallic compounds on III–V and II–VI semiconductors", "design": {"semiconductor": "GaSb", "face": "(110)", "contact": "ZrGe"}, "name": "ZrGe on GaSb(110)", "semiconductor": "GaSb", "semiconductor_face": "(110)", "contact": "ZrGe", "contact_structure": "FeB type", "contact_space_group": "Pnma", "spin": "none, so any magnetic order is left out", "terminating_element": null, "segregated_element": null, "method": "Periodic cells of alternating semiconductor and contact, each with two interfaces and its own orientation of the contact, which takes the strain. The learned potential PET-MAD chose each cell's endings and arrangement. Our DFT code then relaxed all but the semiconductor's middle in r²SCAN (PAW, 480 eV). A barrier joins r²SCAN's Fermi level to the bulk's HSE06 band edges through the electrostatic potential in that middle, with spin–orbit coupling in the valence edge. It and the interface energy are means of the cell's two interfaces. The interface energy is against the bulk semiconductor and the strained contact, whose strain energy is the learned potential's, at the chemical potentials given, which are in the middle of any range that is left free, and against the pure element for any added atoms. That with no reservoir has each cell at the potentials that favour it least, of those that the two crystals allow. A relaxation has settled once its forces are under 0.12 eV/Å and the next step promises under 0.03 eV, or once they are under 0.35 eV/Å and two steps have gained under 0.03 eV.", "check_against_measurements": {"summary": "This method failed its comparison with measurements on such contacts. Against 47 published barriers of cleanly laid contacts on III–V crystals, nearly all pure metals and two on an antimony-covered face, it was 0.30 eV off (root mean square), and 0.19 eV too low on average. The difference between two contacts on one crystal was 0.22 eV off, which is worse than the 0.17 eV of predicting none, though the difference between two semiconductors under one metal did beat that. These compounds, the ordered alloys and interface energies are unchecked. So these values are this method's, and aren't known to be a real contact's.", "properties": {}}, "notes": ["every interface is clean and at 0 K; the search lets the outer 3 to 4 Å of each crystal mix, which for a reactive metal can take up most or all of the contact, as that may be only 11 Å thick", "the search is short and can miss the lowest arrangement, and the barriers have no image lowering or band bending", "the k-mesh is shifted to leave out the zone's centre, so states at a band's very edge aren't sampled; a negative barrier means that the Fermi level lies in the band, and its size is rough", "VASP supplied the band edges' small steps from the k-mesh to the true extrema, and the spin–orbit shift"], "electron_barrier_eV": 0.29, "hole_barrier_eV": 0.25, "hse06_band_gap_eV": 0.54, "interface_energy_J_per_m2": 0.84, "interface_energy_with_no_reservoir_J_per_m2": 1.41, "values_are": "means over the cells", "cells_without_a_result": 0, "barrier_standard_error_eV": 0.1, "barrier_standard_error_is": "from the 0.14 eV by which such a contact's cells usually scatter", "chemical_potentials_against_the_elements_eV": {"Ga": -0.23, "Sb": -0.23, "Zr": -0.88, "Ge": -0.88}, "cells": [{"contact_face": "(100)", "contact_strains_percent": [-1.8, -4.0], "area_angstrom2": 79.8, "formula": "Ga39Ge32Sb42Zr41", "electron_barrier_eV": 0.34, "hole_barrier_eV": 0.2, "interface_energy_J_per_m2": 0.85, "rough_electron_barriers_at_the_semiconductors_upper_and_lower_faces_from_the_field_in_its_middle_eV": [0.42, 0.26], "k_mesh": [4, 4, 1], "largest_force_eV_per_angstrom": 0.093, "relaxation_settled": true, "thickest_mixed_layer_angstrom": 0.8, "contact_atoms": 73, "contact_atoms_over_3.6_angstrom_from_the_semiconductors": 56, "structure_from_the_learned_potential": {"lattice_angstrom": [[4.336, 6.132, 0.0], [-8.672, 6.132, 0.0], [0.938, 3.054, 45.771]], "species": ["Ge", "Ge", "Ge", "Ge", "Ge", "Ge", "Ge", "Ge", "Zr", "Zr", "Zr", "Zr", "Zr", "Zr", "Zr", "Zr", "Ga", "Sb", "Ga", "Zr", "Ga", "Sb", "Sb", "Sb", "Sb", "Ga", "Sb", "Sb", "Ga", "Ga", "Sb", "Ga", "Ga", "Ga", "Sb", "Sb", "Ga", "Sb", "Sb", "Sb", "Ga", "Ga", "Sb", "Sb", "Sb", "Ga", "Ga", "Ga", "Sb", "Sb", "Sb", "Ga", "Ga", "Ga", "Sb", "Sb", "Sb", "Ga", "Ga", "Ga", "Sb", "Sb", "Sb", "Ga", "Ga", "Ga", "Sb", "Sb", "Sb", "Ga", "Ga", "Ga", "Sb", "Sb", "Sb", "Ga", "Ga", "Ga", "Ga", "Sb", "Sb", "Ga", "Sb", "Ga", "Ga", "Ga", "Sb", "Ga", "Sb", "Sb", "Sb", "Sb", "Sb", "Ga", "Sb", "Ga", "Sb", "Ga", "Zr", "Zr", "Zr", "Zr", "Zr", "Zr", "Zr", "Zr", "Ge", "Ge", "Ge", "Ge", "Ge", "Ge", "Ge", "Ge", "Zr", "Zr", "Zr", "Zr", "Zr", "Zr", "Zr", "Zr", "Ge", "Ge", "Ge", "Ge", "Ge", "Ge", "Ge", "Ge", "Zr", "Zr", "Zr", "Zr", "Zr", "Zr", "Zr", "Zr", "Ge", "Ge", "Ge", "Ge", "Ge", "Ge", "Ge", "Ge", "Zr", "Zr", "Zr", "Zr", "Zr", "Zr", "Zr", "Zr"], "cartesian_positions_angstrom": [[3.006, 4.743, -18.771], [-1.297, 7.897, -18.745], [0.859, 1.754, -18.748], [-3.504, 4.823, -18.702], [1.117, 8.48, -18.146], [-1.01, 5.353, -18.115], [-3.21, 11.472, -18.118], [-5.404, 8.35, -18.088], [3.136, 6.98, -17.237], [-3.272, 7.045, -17.105], [1.063, 3.938, -16.963], [-1.167, 10.05, -16.947], [-4.469, 10.015, -16.206], [-0.053, 7.004, -16.192], [-2.25, 3.956, -16.142], [-6.733, 6.923, -16.08], [-0.232, 2.225, -15.071], [-4.312, 5.818, -14.721], [-2.372, 8.386, -14.691], [2.653, 6.062, -14.323], [2.17, 3.147, -14.301], [-0.168, 4.816, -14.13], [0.388, 8.956, -14.085], [-3.187, 11.02, -13.912], [-2.195, 7.659, -12.02], [-4.396, 6.264, -11.999], [-6.492, 7.905, -11.951], [2.139, 7.636, -11.911], [-8.561, 6.201, -11.829], [-0.058, 6.106, -11.747], [-4.364, 4.604, -9.89], [-2.165, 9.176, -9.825], [-2.192, 3.071, -9.74], [-6.434, 9.267, -9.709], [-4.27, 10.771, -9.698], [-0.001, 4.54, -9.67], [-4.328, 6.095, -7.639], [-2.179, 7.673, -7.62], [-6.47, 7.674, -7.59], [2.152, 7.656, -7.585], [-0.026, 6.141, -7.565], [0.024, 0.038, -7.553], [-4.336, 4.599, -5.42], [-4.336, 10.731, -5.42], [0.0, 4.599, -5.42], [-2.168, 9.198, -5.42], [-6.504, 9.198, -5.42], [-2.168, 3.066, -5.42], [-2.168, 7.665, -3.252], [-6.504, 7.665, -3.252], [-2.168, 1.533, -3.252], [-4.336, 6.132, -3.252], [-4.336, 12.264, -3.252], [0.0, 6.132, -3.252], [-4.336, 4.599, -1.084], [-4.336, 10.731, -1.084], [0.0, 4.599, -1.084], [-2.168, 9.198, -1.084], [-6.504, 9.198, -1.084], [-2.168, 3.066, -1.084], [-2.168, 7.665, 1.084], [-6.504, 7.665, 1.084], [-2.168, 1.533, 1.084], [-4.336, 6.132, 1.084], [4.336, 6.132, 1.084], [0.0, 6.132, 1.084], [-4.336, 4.599, 3.252], [-4.336, 10.731, 3.252], [0.0, 4.599, 3.252], [-2.168, 9.198, 3.252], [-6.504, 9.198, 3.252], [-2.168, 3.066, 3.252], [-2.168, 7.665, 5.42], [-6.504, 7.665, 5.42], [-2.168, 1.533, 5.42], [-4.336, 6.132, 5.42], [4.336, 6.132, 5.42], [0.0, 6.132, 5.42], [-2.154, 3.177, 7.495], [0.057, 4.608, 7.559], [-4.405, 4.536, 7.518], [-6.494, 9.169, 7.629], [-4.352, 10.721, 7.668], [-2.216, 9.095, 7.668], [0.164, 6.192, 9.666], [-4.368, 6.123, 9.594], [-2.148, 1.789, 9.712], [-0.058, 0.145, 9.752], [-6.53, 7.675, 9.853], [-2.125, 7.572, 9.872], [1.213, 4.893, 11.874], [-4.832, 4.688, 11.922], [-4.049, 8.944, 11.937], [-2.284, 2.882, 12.161], [-4.389, 11.945, 12.494], [-6.815, 8.357, 12.545], [-2.093, 5.701, 12.676], [-0.368, 8.306, 12.986], [1.88, 6.918, 14.026], [-0.26, 3.838, 14.056], [-4.541, 6.974, 14.029], [-2.396, 10.094, 14.039], [-5.648, 10.034, 14.751], [-3.459, 3.918, 14.938], [-7.774, 7.01, 14.942], [-1.323, 6.98, 15.136], [0.983, 5.308, 15.977], [-1.192, 2.222, 15.984], [-3.367, 8.452, 15.998], [-5.508, 5.368, 15.999], [-3.665, 10.933, 16.56], [-5.79, 7.89, 16.577], [-1.468, 4.736, 16.65], [0.721, 7.868, 16.647], [2.975, 6.212, 17.642], [-1.357, 9.321, 17.651], [0.816, 3.151, 17.637], [-3.516, 6.247, 17.646], [-2.442, 3.167, 18.672], [-6.781, 6.244, 18.616], [-0.273, 6.238, 18.645], [-4.61, 9.315, 18.633], [-0.382, 1.706, 19.646], [-4.717, 4.794, 19.65], [1.781, 4.773, 19.65], [-2.553, 7.859, 19.652], [-0.126, 8.431, 20.321], [-4.454, 11.494, 20.31], [-2.286, 5.371, 20.32], [-6.622, 8.423, 20.307], [1.936, 6.972, 21.313], [-2.397, 10.05, 21.314], [-0.234, 3.904, 21.311], [-4.567, 6.979, 21.318], [-3.485, 3.916, 22.326], [-7.822, 6.973, 22.323], [-1.318, 6.982, 22.332], [-5.654, 10.038, 22.323], [-1.203, 2.298, 23.324], [-5.538, 5.365, 23.333], [0.957, 5.36, 23.319], [-3.371, 8.439, 23.325], [0.706, 7.856, 23.983], [-3.635, 10.91, 23.989], [-1.469, 4.789, 23.985], [-5.81, 7.842, 23.99], [2.978, 6.226, 24.976], [-1.356, 9.307, 25.012], [0.811, 3.173, 25.0], [-3.518, 6.257, 24.998], [-2.437, 3.177, 25.99], [-6.783, 6.22, 26.003], [-0.265, 6.252, 25.983], [-4.615, 9.284, 25.995]]}, "structure_relaxed_in_r2scan": {"lattice_angstrom": [[4.336, 6.132, 0.0], [-8.672, 6.132, 0.0], [0.938, 3.051, 45.759]], "species": ["Ge", "Ge", "Ge", "Ge", "Ge", "Ge", "Ge", "Ge", "Zr", "Zr", "Zr", "Zr", "Zr", "Zr", "Zr", "Zr", "Ga", "Sb", "Ga", "Zr", "Ga", "Sb", "Sb", "Sb", "Sb", "Ga", "Sb", "Sb", "Ga", "Ga", "Sb", "Ga", "Ga", "Ga", "Sb", "Sb", "Ga", "Sb", "Sb", "Sb", "Ga", "Ga", "Sb", "Sb", "Sb", "Ga", "Ga", "Ga", "Sb", "Sb", "Sb", "Ga", "Ga", "Ga", "Sb", "Sb", "Sb", "Ga", "Ga", "Ga", "Sb", "Sb", "Sb", "Ga", "Ga", "Ga", "Sb", "Sb", "Sb", "Ga", "Ga", "Ga", "Sb", "Sb", "Sb", "Ga", "Ga", "Ga", "Ga", "Sb", "Sb", "Ga", "Sb", "Ga", "Ga", "Ga", "Sb", "Ga", "Sb", "Sb", "Sb", "Sb", "Sb", "Ga", "Sb", "Ga", "Sb", "Ga", "Zr", "Zr", "Zr", "Zr", "Zr", "Zr", "Zr", "Zr", "Ge", "Ge", "Ge", "Ge", "Ge", "Ge", "Ge", "Ge", "Zr", "Zr", "Zr", "Zr", "Zr", "Zr", "Zr", "Zr", "Ge", "Ge", "Ge", "Ge", "Ge", "Ge", "Ge", "Ge", "Zr", "Zr", "Zr", "Zr", "Zr", "Zr", "Zr", "Zr", "Ge", "Ge", "Ge", "Ge", "Ge", "Ge", "Ge", "Ge", "Zr", "Zr", "Zr", "Zr", "Zr", "Zr", "Zr", "Zr"], "cartesian_positions_angstrom": [[3.001, 4.752, -18.754], [-1.311, 7.892, -18.753], [0.845, 1.761, -18.75], [-3.528, 4.826, -18.716], [1.115, 8.485, -18.155], [-1.022, 5.361, -18.111], [-3.225, 11.456, -18.094], [-5.42, 8.344, -18.071], [3.143, 7.006, -17.241], [-3.279, 7.029, -17.096], [1.067, 3.954, -16.914], [-1.164, 10.019, -16.976], [-4.49, 10.003, -16.192], [-0.025, 6.996, -16.225], [-2.245, 3.964, -16.162], [-6.775, 6.9, -16.079], [-0.248, 2.192, -15.057], [-4.337, 5.813, -14.728], [-2.416, 8.412, -14.709], [2.624, 6.047, -14.282], [2.172, 3.085, -14.281], [-0.196, 4.833, -14.172], [0.356, 8.96, -14.148], [-3.228, 11.043, -13.879], [-2.195, 7.662, -12.037], [-4.402, 6.276, -11.983], [-6.497, 7.914, -11.909], [2.184, 7.656, -11.904], [-8.552, 6.213, -11.772], [-0.023, 6.126, -11.762], [-4.365, 4.597, -9.889], [-2.158, 9.164, -9.819], [-2.19, 3.071, -9.727], [-6.426, 9.283, -9.684], [-4.252, 10.771, -9.676], [0.005, 4.552, -9.678], [-4.325, 6.091, -7.642], [-2.174, 7.668, -7.618], [-6.463, 7.679, -7.582], [2.156, 7.655, -7.582], [-0.024, 6.139, -7.564], [0.031, 0.037, -7.547], [-4.336, 4.599, -5.42], [-4.336, 10.731, -5.42], [0.0, 4.599, -5.42], [-2.168, 9.198, -5.42], [-6.504, 9.198, -5.42], [-2.168, 3.066, -5.42], [-2.168, 7.665, -3.252], [-6.504, 7.665, -3.252], [-2.168, 1.533, -3.252], [-4.336, 6.132, -3.252], [-4.336, 12.264, -3.252], [0.0, 6.132, -3.252], [-4.336, 4.599, -1.084], [-4.336, 10.731, -1.084], [0.0, 4.599, -1.084], [-2.168, 9.198, -1.084], [-6.504, 9.198, -1.084], [-2.168, 3.066, -1.084], [-2.168, 7.665, 1.084], [-6.504, 7.665, 1.084], [-2.168, 1.533, 1.084], [-4.336, 6.132, 1.084], [4.336, 6.132, 1.084], [0.0, 6.132, 1.084], [-4.336, 4.599, 3.252], [-4.336, 10.731, 3.252], [0.0, 4.599, 3.252], [-2.168, 9.198, 3.252], [-6.504, 9.198, 3.252], [-2.168, 3.066, 3.252], [-2.168, 7.665, 5.42], [-6.504, 7.665, 5.42], [-2.168, 1.533, 5.42], [-4.336, 6.132, 5.42], [4.336, 6.132, 5.42], [0.0, 6.132, 5.42], [-2.146, 3.198, 7.465], [0.094, 4.585, 7.523], [-4.393, 4.558, 7.528], [-6.463, 9.155, 7.618], [-4.319, 10.703, 7.66], [-2.173, 9.068, 7.691], [0.237, 6.204, 9.567], [-4.29, 6.136, 9.625], [-2.111, 1.803, 9.658], [-0.028, 0.159, 9.71], [-6.497, 7.674, 9.85], [-2.012, 7.568, 9.94], [1.187, 4.95, 11.892], [-4.854, 4.697, 11.955], [-4.1, 8.999, 12.014], [-2.299, 2.82, 12.145], [-4.422, 11.958, 12.473], [-6.843, 8.368, 12.549], [-2.146, 5.725, 12.726], [-0.411, 8.242, 12.865], [1.84, 6.922, 14.057], [-0.284, 3.839, 14.043], [-4.548, 6.987, 14.049], [-2.389, 10.092, 14.062], [-5.664, 10.024, 14.74], [-3.482, 3.896, 14.889], [-7.797, 6.999, 14.909], [-1.329, 6.999, 15.151], [0.954, 5.298, 15.976], [-1.202, 2.23, 15.974], [-3.386, 8.457, 16.005], [-5.525, 5.38, 16.001], [-3.703, 10.936, 16.571], [-5.819, 7.897, 16.588], [-1.494, 4.735, 16.65], [0.713, 7.87, 16.675], [2.949, 6.226, 17.644], [-1.381, 9.325, 17.648], [0.795, 3.149, 17.645], [-3.527, 6.251, 17.648], [-2.44, 3.17, 18.699], [-6.79, 6.234, 18.624], [-0.285, 6.226, 18.666], [-4.612, 9.303, 18.651], [-0.386, 1.699, 19.646], [-4.718, 4.784, 19.646], [1.783, 4.763, 19.642], [-2.553, 7.851, 19.651], [-0.142, 8.438, 20.332], [-4.47, 11.498, 20.322], [-2.305, 5.377, 20.342], [-6.64, 8.425, 20.32], [1.922, 6.971, 21.293], [-2.41, 10.047, 21.301], [-0.243, 3.905, 21.292], [-4.581, 6.978, 21.302], [-3.49, 3.91, 22.344], [-7.826, 6.968, 22.336], [-1.323, 6.982, 22.346], [-5.662, 10.037, 22.34], [-1.212, 2.298, 23.305], [-5.553, 5.362, 23.317], [0.946, 5.365, 23.305], [-3.386, 8.437, 23.312], [0.71, 7.848, 23.994], [-3.639, 10.902, 24.006], [-1.466, 4.782, 23.988], [-5.807, 7.829, 24.003], [2.978, 6.224, 24.97], [-1.361, 9.297, 24.996], [0.807, 3.165, 24.979], [-3.523, 6.244, 24.984], [-2.435, 3.174, 25.984], [-6.796, 6.225, 26.008], [-0.278, 6.253, 25.974], [-4.634, 9.29, 26.003]]}}, {"contact_face": "(010)", "contact_strains_percent": [5.7, -1.8], "area_angstrom2": 79.8, "formula": "Ga39Ge25Sb39Zr28", "electron_barrier_eV": 0.24, "hole_barrier_eV": 0.3, "interface_energy_J_per_m2": 0.83, "k_mesh": [4, 4, 1], "largest_force_eV_per_angstrom": 0.064, "relaxation_settled": true, "thickest_mixed_layer_angstrom": 0.1, "contact_atoms": 53, "contact_atoms_over_3.6_angstrom_from_the_semiconductors": 31, "structure_from_the_learned_potential": {"lattice_angstrom": [[4.336, 6.132, 0.0], [-8.672, 6.132, 0.0], [6.128, 0.11, 40.831]], "species": ["Zr", "Zr", "Ge", "Ge", "Ge", "Ge", "Zr", "Zr", "Zr", "Zr", "Ge", "Zr", "Ge", "Ge", "Zr", "Ge", "Ga", "Ga", "Sb", "Ga", "Ga", "Sb", "Sb", "Ga", "Sb", "Sb", "Ga", "Ga", "Ga", "Sb", "Ga", "Ga", "Sb", "Sb", "Sb", "Ga", "Sb", "Sb", "Ga", "Ga", "Ga", "Sb", "Sb", "Sb", "Sb", "Ga", "Ga", "Ga", "Sb", "Sb", "Sb", "Ga", "Ga", "Ga", "Sb", "Sb", "Sb", "Ga", "Ga", "Ga", "Sb", "Sb", "Sb", "Ga", "Ga", "Ga", "Sb", "Sb", "Sb", "Ga", "Ga", "Ga", "Sb", "Sb", "Sb", "Ga", "Ga", "Ga", "Ga", "Sb", "Sb", "Sb", "Ga", "Ga", "Ga", "Sb", "Ga", "Sb", "Sb", "Sb", "Sb", "Ga", "Sb", "Zr", "Zr", "Ge", "Ga", "Zr", "Zr", "Ge", "Ge", "Ge", "Zr", "Zr", "Zr", "Ge", "Zr", "Zr", "Zr", "Ge", "Ge", "Ge", "Ge", "Zr", "Zr", "Ge", "Ge", "Ge", "Ge", "Zr", "Zr", "Zr", "Zr", "Zr", "Zr", "Ge", "Ge", "Ge", "Ge", "Zr", "Zr"], "cartesian_positions_angstrom": [[-5.973, 8.238, -18.784], [3.815, 5.891, -18.773], [-6.307, 5.096, -18.742], [-3.286, 7.651, -18.716], [0.961, 4.517, -18.707], [-1.949, 2.064, -18.664], [-0.519, 8.931, -18.656], [-1.674, 5.159, -18.644], [-4.368, 5.884, -16.898], [0.981, 6.583, -16.822], [2.593, 4.213, -16.845], [-3.338, 9.71, -16.793], [-7.216, 6.489, -16.804], [-2.904, 3.413, -16.743], [-0.018, 2.816, -16.653], [-1.775, 7.302, -16.589], [-5.607, 8.05, -15.653], [3.521, 6.38, -15.536], [0.067, 4.934, -14.351], [-1.968, 9.034, -14.331], [-2.08, 3.153, -14.274], [-4.296, 4.707, -14.198], [-4.347, 10.571, -13.889], [1.949, 3.134, -13.834], [-2.117, 1.562, -12.049], [-2.168, 7.688, -12.019], [-4.328, 6.14, -11.967], [0.007, 6.182, -11.953], [-4.312, 12.265, -11.816], [-6.521, 7.648, -11.79], [-2.157, 3.065, -9.831], [-2.152, 9.204, -9.809], [0.008, 4.616, -9.792], [-4.321, 4.609, -9.792], [-4.341, 10.711, -9.693], [2.159, 3.072, -9.672], [-2.167, 1.554, -7.622], [-2.16, 7.676, -7.616], [0.003, 6.139, -7.601], [-4.317, 6.122, -7.6], [4.328, 6.144, -7.564], [-6.499, 7.644, -7.55], [-4.336, 4.599, -5.42], [-4.336, 10.731, -5.42], [0.0, 4.599, -5.42], [-2.168, 9.198, -5.42], [-6.504, 9.198, -5.42], [-2.168, 3.066, -5.42], [-2.168, 7.665, -3.252], [-6.504, 7.665, -3.252], [-2.168, 1.533, -3.252], [-4.336, 6.132, -3.252], [-4.336, 12.264, -3.252], [0.0, 6.132, -3.252], [-4.336, 4.599, -1.084], [-4.336, 10.731, -1.084], [0.0, 4.599, -1.084], [-2.168, 9.198, -1.084], [-6.504, 9.198, -1.084], [-2.168, 3.066, -1.084], [-2.168, 7.665, 1.084], [-6.504, 7.665, 1.084], [-2.168, 1.533, 1.084], [-4.336, 6.132, 1.084], [4.336, 6.132, 1.084], [0.0, 6.132, 1.084], [-4.336, 4.599, 3.252], [-4.336, 10.731, 3.252], [0.0, 4.599, 3.252], [-2.168, 9.198, 3.252], [-6.504, 9.198, 3.252], [-2.168, 3.066, 3.252], [-2.168, 7.665, 5.42], [-6.504, 7.665, 5.42], [-2.168, 1.533, 5.42], [-4.336, 6.132, 5.42], [4.336, 6.132, 5.42], [0.0, 6.132, 5.42], [-6.469, 9.268, 7.52], [-4.296, 10.738, 7.538], [-0.04, 4.518, 7.548], [-4.349, 4.635, 7.633], [-2.256, 3.007, 7.643], [-2.122, 9.157, 7.654], [-0.045, 0.303, 9.427], [-6.425, 7.73, 9.708], [-4.218, 6.15, 9.829], [-2.142, 7.76, 9.958], [-2.052, 1.878, 10.061], [-0.28, 5.404, 10.326], [-4.324, 10.907, 11.52], [1.887, 3.282, 11.82], [-4.155, 4.376, 11.954], [1.724, 6.034, 12.434], [-1.388, 3.636, 12.45], [0.107, 1.302, 12.581], [-1.109, 6.719, 12.591], [-5.956, 6.632, 12.623], [-2.492, 9.078, 12.649], [-4.592, 8.369, 14.28], [-0.177, 5.245, 14.408], [-1.535, 1.591, 14.431], [-3.124, 6.015, 14.427], [0.161, 8.37, 14.447], [-4.168, 11.442, 14.528], [-5.845, 4.657, 14.529], [1.28, 2.923, 14.56], [-1.46, 3.649, 16.356], [-5.779, 6.74, 16.374], [-5.456, 9.806, 16.381], [-1.142, 6.746, 16.31], [0.222, 1.192, 16.43], [-4.105, 4.263, 16.354], [1.739, 5.973, 16.358], [-2.65, 9.019, 16.371], [-0.182, 5.251, 18.262], [-4.536, 8.304, 18.316], [-1.535, 1.595, 18.28], [-5.878, 4.661, 18.276], [-4.201, 11.4, 18.328], [0.14, 8.342, 18.249], [1.288, 2.953, 18.323], [-3.05, 6.017, 18.255], [-1.471, 3.651, 20.172], [-5.808, 6.708, 20.225], [-5.479, 9.813, 20.253], [-1.142, 6.753, 20.162], [0.213, 1.188, 20.228], [-4.132, 4.267, 20.152], [1.732, 5.989, 20.192], [-2.615, 9.048, 20.193]]}, "structure_relaxed_in_r2scan": {"lattice_angstrom": [[4.336, 6.132, 0.0], [-8.672, 6.132, 0.0], [6.156, 0.11, 40.848]], "species": ["Zr", "Zr", "Ge", "Ge", "Ge", "Ge", "Zr", "Zr", "Zr", "Zr", "Ge", "Zr", "Ge", "Ge", "Zr", "Ge", "Ga", "Ga", "Sb", "Ga", "Ga", "Sb", "Sb", "Ga", "Sb", "Sb", "Ga", "Ga", "Ga", "Sb", "Ga", "Ga", "Sb", "Sb", "Sb", "Ga", "Sb", "Sb", "Ga", "Ga", "Ga", "Sb", "Sb", "Sb", "Sb", "Ga", "Ga", "Ga", "Sb", "Sb", "Sb", "Ga", "Ga", "Ga", "Sb", "Sb", "Sb", "Ga", "Ga", "Ga", "Sb", "Sb", "Sb", "Ga", "Ga", "Ga", "Sb", "Sb", "Sb", "Ga", "Ga", "Ga", "Sb", "Sb", "Sb", "Ga", "Ga", "Ga", "Ga", "Sb", "Sb", "Sb", "Ga", "Ga", "Ga", "Sb", "Ga", "Sb", "Sb", "Sb", "Sb", "Ga", "Sb", "Zr", "Zr", "Ge", "Ga", "Zr", "Zr", "Ge", "Ge", "Ge", "Zr", "Zr", "Zr", "Ge", "Zr", "Zr", "Zr", "Ge", "Ge", "Ge", "Ge", "Zr", "Zr", "Ge", "Ge", "Ge", "Ge", "Zr", "Zr", "Zr", "Zr", "Zr", "Zr", "Ge", "Ge", "Ge", "Ge", "Zr", "Zr"], "cartesian_positions_angstrom": [[-5.974, 8.237, -18.787], [3.789, 5.867, -18.772], [-6.297, 5.111, -18.723], [-3.295, 7.658, -18.719], [0.965, 4.532, -18.708], [-1.951, 2.065, -18.643], [-0.531, 8.918, -18.666], [-1.671, 5.159, -18.662], [-4.361, 5.896, -16.887], [0.965, 6.578, -16.801], [2.591, 4.208, -16.85], [-3.327, 9.699, -16.801], [-7.221, 6.491, -16.783], [-2.91, 3.431, -16.741], [-0.006, 2.818, -16.63], [-1.765, 7.297, -16.584], [-5.579, 8.043, -15.664], [3.515, 6.393, -15.518], [0.086, 4.936, -14.334], [-1.961, 9.037, -14.337], [-2.072, 3.2, -14.262], [-4.303, 4.722, -14.17], [-4.342, 10.568, -13.898], [1.965, 3.104, -13.856], [-2.135, 1.556, -12.062], [-2.17, 7.694, -12.021], [-4.34, 6.151, -11.939], [-0.004, 6.168, -11.936], [-4.321, 12.262, -11.808], [-6.529, 7.653, -11.787], [-2.161, 3.051, -9.833], [-2.151, 9.208, -9.813], [0.003, 4.606, -9.782], [-4.316, 4.611, -9.78], [-4.344, 10.706, -9.693], [2.155, 3.063, -9.666], [-2.169, 1.55, -7.62], [-2.162, 7.682, -7.617], [-0.004, 6.134, -7.601], [-4.318, 6.123, -7.596], [4.328, 6.14, -7.565], [-6.5, 7.644, -7.544], [-4.336, 4.599, -5.42], [-4.336, 10.731, -5.42], [0.0, 4.599, -5.42], [-2.168, 9.198, -5.42], [-6.504, 9.198, -5.42], [-2.168, 3.066, -5.42], [-2.168, 7.665, -3.252], [-6.504, 7.665, -3.252], [-2.168, 1.533, -3.252], [-4.336, 6.132, -3.252], [-4.336, 12.264, -3.252], [0.0, 6.132, -3.252], [-4.336, 4.599, -1.084], [-4.336, 10.731, -1.084], [0.0, 4.599, -1.084], [-2.168, 9.198, -1.084], [-6.504, 9.198, -1.084], [-2.168, 3.066, -1.084], [-2.168, 7.665, 1.084], [-6.504, 7.665, 1.084], [-2.168, 1.533, 1.084], [-4.336, 6.132, 1.084], [4.336, 6.132, 1.084], [0.0, 6.132, 1.084], [-4.336, 4.599, 3.252], [-4.336, 10.731, 3.252], [0.0, 4.599, 3.252], [-2.168, 9.198, 3.252], [-6.504, 9.198, 3.252], [-2.168, 3.066, 3.252], [-2.168, 7.665, 5.42], [-6.504, 7.665, 5.42], [-2.168, 1.533, 5.42], [-4.336, 6.132, 5.42], [4.336, 6.132, 5.42], [0.0, 6.132, 5.42], [-6.476, 9.259, 7.519], [-4.309, 10.736, 7.531], [-0.058, 4.506, 7.543], [-4.37, 4.622, 7.62], [-2.269, 2.995, 7.648], [-2.155, 9.148, 7.64], [-0.057, 0.292, 9.43], [-6.428, 7.719, 9.711], [-4.215, 6.132, 9.822], [-2.147, 7.771, 9.947], [-2.043, 1.888, 10.074], [-0.278, 5.371, 10.334], [-4.3, 10.904, 11.529], [1.862, 3.313, 11.779], [-4.16, 4.378, 12.009], [1.74, 6.034, 12.43], [-1.406, 3.614, 12.424], [0.115, 1.281, 12.591], [-1.101, 6.704, 12.567], [-5.893, 6.69, 12.646], [-2.474, 9.064, 12.653], [-4.537, 8.391, 14.326], [-0.183, 5.248, 14.392], [-1.545, 1.599, 14.443], [-3.087, 6.029, 14.434], [0.161, 8.361, 14.422], [-4.141, 11.437, 14.526], [-5.831, 4.68, 14.538], [1.264, 2.928, 14.523], [-1.446, 3.665, 16.359], [-5.769, 6.754, 16.387], [-5.471, 9.802, 16.347], [-1.127, 6.75, 16.33], [0.218, 1.194, 16.426], [-4.103, 4.256, 16.345], [1.736, 5.991, 16.36], [-2.617, 9.049, 16.404], [-0.174, 5.262, 18.273], [-4.516, 8.34, 18.323], [-1.555, 1.618, 18.271], [-5.884, 4.688, 18.299], [-4.217, 11.388, 18.304], [0.119, 8.351, 18.277], [1.296, 2.945, 18.311], [-3.049, 6.02, 18.25], [-1.458, 3.658, 20.195], [-5.793, 6.743, 20.229], [-5.474, 9.814, 20.261], [-1.145, 6.744, 20.192], [0.211, 1.186, 20.232], [-4.132, 4.272, 20.16], [1.746, 6.014, 20.195], [-2.6, 9.07, 20.234]]}}], "notes_on_the_results": {"notes": ["the search could add or remove atoms at the chemical potentials given, as if from a reservoir, and the interface energy includes what that gained; had the two crystals been their only source, with pure elements left over, the same cells would give 1.41 J/m², or less if those elements reacted in turn", "the calculated gap is 0.2 to 0.4 eV narrower than the measured one"]}, "run_times": ["structure search with the learned potential PET-MAD, 2 runs (131 to 154 atoms): 796 to 1,159 s each on 16 vCPUs (AMD EPYC).", "r²SCAN relaxation in our DFT code, 2 runs (131 to 154 atoms): 179 to 285 s each on 16 vCPUs (AMD EPYC, Intel Xeon).", "r²SCAN single point in our DFT code (154 atoms): 595 s on 60 vCPUs (AMD EPYC).", "r²SCAN single point in our DFT code (131 atoms): 159 s on 60 vCPUs (Intel Xeon)."]}